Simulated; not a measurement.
{"film": "amorphous In–Ga–Zn oxide (In:Ga:Zn = 5:1:3)", "defect": "an oxygen vacancy", "series": "Oxygen vacancies in amorphous In–Ga–Zn oxide (In:Ga:Zn = 5:1:3), from site to site", "method": "Plane-wave PAW DFT in our DFT code, at the one k-point (¼, ¼, ¼) and at the film's own fixed lattice. r²SCAN found the structures, with the middle of a smooth cutoff at 330 eV in the searches and then at 540 eV. HSE06, DD-PBE0 and HISS are single points at those structures, at 510 eV. DD-PBE0 has 1/ε∞ = 0.255 of exact exchange, by the film's calculated ε∞, and HISS is a double range-separated hybrid. An even number of electrons was relaxed without spin, and then tested for a lower magnetic state in r²SCAN, but in the hybrids only at saddles with a narrow gap. \"HSE06, relaxed\" is no single point, but has each structure converged again in HSE06. At each charge DFT relaxed starting structures about the site, and for a full shell that stayed there a learned potential proposed more. The lowest form at the site was taken, which needn't be the lowest in the cell. Where hops were searched, it then settled, step by step, into any lower minimum that it reaches with its electrons kept, either over less than 0.2 eV or, if that minimum is no hop away, by a way no higher than its lowest hop. Values are for the settled form unless they say otherwise. A vacancy lies at that O site of the perfect film which is left over when all O are matched to those by the least movement, so it can move while trapped electrons stay on some of the same metals. An ionised one often settles at another site, and its main level then includes that move. Annealing, which wasn't done, would let an ionised one find lower sites and the glass close up further about it, and so raise its levels. A formation energy has the Fermi level at the conduction edge, counts O from ½O₂ and H from ½H₂ at rest, and has Kumagai and Oba's correction for a charge's images. A level (q/q′) is the Fermi level at which those charges tie. Levels are counted from the same method's conduction edge in the perfect cell, with its atoms at rest, so a negative one is in the gap and a positive one in the band. That edge is at Γ, from a 2×2×2 mesh. Electrons that spread over more than a quarter of the atoms are the band's, and give no value. Atoms' shares and charges, lengths and harmonic wavenumbers are r²SCAN's. A free energy adds the ideal gas and three modes for each atom that comes or goes, and no other change in the film's vibrations or edges. To see whether the glass itself had relaxed, each full shell's form was undone, with any missing O put back in the best of up to 25 holes. A form one hop away wasn't, and may include such a gain. It's the end of one of the lowest few hops, and others may end lower. In, Ga and Zn count as bonded to O within 2.65, 2.35 and 2.5 Å, and to H within 2.45, 2.2 and 2.25. A bond to O is broken or made if it passes that by 0.15 Å on both sides. Coordinates are in Å from the O, the vacant site, the H or the middle of two H.", "film's_making": "The film is modelled by 6 cubic, periodic and stoichiometric cells of 168 atoms, with no surface and no hydrogen of their own. A learned potential cooled each from a melt, at 10 K/ps from 1,900 to 700 K, at no pressure. 2 more of this film's cells were dropped for beginning to crystallise. r²SCAN relaxed the cells to zero pressure, though a cube keeps a shear stress of about 1 GPa, and aged them: it put a vacancy (neutral, and +2) or a proton at each O, or a hydride beside each metal atom, relaxed, undid that and relaxed again, and kept any form that was over 0.04 eV lower with no O–O or metal–metal bond. A wider search can still find lower ones. A sputtered or ALD film isn't made so, and its structure may differ.", "known_errors": "At 34 sites r²SCAN's search was repeated with twice the effort and another seed. Of their 60 forms, 49 kept their energy within 0.05 eV. Seven came out lower, by up to 0.4 eV (about 30% of r²SCAN's gap), and four higher, by up to 0.75. Forms in five compositions were relaxed again in cells eight times as large, in r²SCAN at the lower cutoff and with no new search. Some bare vacancies then gave their electrons to the band, and fell by 0.4 to 1.5 eV (30% of r²SCAN's gap or more), so the small cell can hold forms that a film wouldn't. They were all three neutral ones whose filled level lay within 0.3 eV of the conduction edge, three of 13 from there to 0.7, and seven of nine at +1 within 0.6, but none of 13 deeper forms. With electrons kept at the defect, 39 levels moved by 0.05 eV (root mean square; 4% of that gap), and 81 formation energies by 0.06, but 20 others, in which more than five atoms move over 0.5 Å, by 0.18 (15%). At the same structures, 16 r²SCAN levels differed in VASP by 0.04 eV, and 40 formation energies by 0.07 (root mean squares; 3 and 5% of the gap). From each method's conduction edge, 29 levels lay on average 0.57 eV higher in r²SCAN than in the RPA with G₀W₀'s edge, and 0.40 higher in HSE06 (19 and 14% of G₀W₀'s gap). DD-PBE0's and HISS's differed from the RPA's by 2 and 5% of it (root mean squares), though their gaps are 17% wider. Where the ionised vacancy barely stays at its site, how far it settles depends on the search. ", "lab_check": "We found no measured thermodynamic level or formation energy of this defect in an amorphous film, so those and their trends with composition are unchecked. In crystalline ZnO, each method makes the vacancy deep, with no stable +1 charge, as is observed. Its filled level's depth there was 32% (1.0 eV) less than its absorption peak's energy in HSE06, which misses our bar of 0.8 eV, and 9 to 11% less in DD-PBE0 and HISS. With no bar set, 53 neutral vacancies' filled levels in amorphous InGaZnO₄ were compared with the mean optical depths of states in two sorts of transistor, which were put down to vacancies only by comparison with DFT. On average HSE06's were 17 and 31% too shallow, DD-PBE0's 36 and 13% too deep, and HISS's within 15%. HSE06's gap of amorphous InGaZnO₄ is 21% under measured ones, and DD-PBE0's and HISS's are 8 to 9% over.", "cell": {"atoms": "In40 Ga8 Zn24 O96", "side_Å": 12.89, "film's_density_g/cm³": 6.31}, "site": "cell 1, site 163 (In2Zn), an O that was chosen at random, apart from its cell's others", "that_O_in_the_perfect_film": {"its_metals_(and_how_many_O_each_has)": "Zn at 1.99 Å (5 O), In at 2.05 Å (5 O), In at 2.09 Å (6 O)", "Bader_charge_e": -1.27, "electron's_potential_energy_over_the_mean_at_O_eV": 0.61, "atoms_within_3.5_Å_xyz": "O 0.00 0.00 0.00; Zn 0.83 1.71 0.61; In 1.13 -1.69 -0.22; In -1.11 0.92 -1.52; O -1.21 1.10 2.32; O -0.37 2.77 -0.66; O 1.60 -1.60 1.78; O 2.65 1.29 -0.28; In 0.42 -0.18 3.04; O 1.71 -1.28 -2.23; O -2.06 -0.97 -2.09; Zn -1.55 -2.59 1.14; O -0.61 -3.15 -0.44; O -3.01 1.28 -0.38; O 1.92 1.27 2.37; O 0.40 1.31 -3.04; O -1.14 -1.63 2.85"}, "cell's_gap_eV": {"r²SCAN": 1.08, "HSE06": 2.11, "DD-PBE0": 2.85, "HISS": 3.04, "HSE06, relaxed": 2.16}, "calculated_static_permittivity_in_the_correction": 14.3, "charges": [{"charge": "+2", "starting_structures": "30", "film's_change": {"furthest_move": "O by 1.03 Å", "move_over_0.5_Å": "2 O, 2 Zn and 1 In", "bonds_broken": "2 In–O and 2 Zn–O", "bonds_made": "2 In–O and 4 Zn–O"}, "atoms_within_3.5_Å_xyz": "Zn 0.76 1.89 0.94; In -1.29 1.03 -1.67; O -0.43 2.50 -0.49; O -1.05 1.09 2.21; In 1.73 -2.04 -0.11; O 2.47 1.24 -0.11; O 1.51 -1.58 1.83; O 1.66 -1.27 -2.09; O -2.01 -0.92 -2.06; O -0.45 -3.14 -0.39; Zn -1.48 -2.62 1.16; In 0.40 -0.19 3.22; O -3.04 1.22 -0.38; O 0.35 1.32 -3.04; O 1.89 1.29 2.56; O -1.15 -1.60 2.88", "formation_energy_eV": {"r²SCAN": 2.54, "HSE06": 2.79, "DD-PBE0": 3.46, "HISS": 4.04, "HSE06, relaxed": 2.85}, "of_which_the_images'_correction_in_r²SCAN_eV": 0.35, "a_lower_form_one_hop_away": {"hop": "the vacancy moves", "barrier_in_r²SCAN_eV": 0.82, "formation_energy_eV": {"r²SCAN": 1.49, "HSE06": 1.53, "DD-PBE0": 2.19, "HISS": 2.43}}}, {"charge": "+1", "starting_structures": "7, of which 7 gave electrons to the conduction band", "no_form": "r²SCAN found none here, and the hybrids weren't tried."}, {"charge": "0", "starting_structures": "31, of which 2 gave electrons to the conduction band", "trapped_electrons": {"of_the_highest_filled_level": "In with 3 O has 26% (and gains 0.81 e), In with 5 O has 9% (and gains 0.27 e)", "closest_of_those_metals": "In–In at 2.94 Å, against 3.68 in the perfect film"}, "film's_change": {"furthest_move": "In by 0.74 Å", "move_over_0.5_Å": "1 In and 1 O", "bonds_broken": "2 In–O", "bonds_made": "2 In–O"}, "atoms_within_3.5_Å_xyz": "In 0.60 -1.18 -0.27; In -1.11 0.87 -1.51; Zn 0.81 1.92 0.81; O 1.54 -1.43 1.67; O -0.40 2.61 -0.54; O -1.14 1.08 2.27; O 2.49 1.25 -0.22; O 1.71 -1.26 -2.17; O -2.05 -1.05 -2.09; In 0.43 -0.16 3.15; O -0.59 -3.14 -0.43; O -2.98 1.23 -0.33; Zn -1.52 -2.65 1.17; O 0.44 1.32 -3.03; O 1.89 1.35 2.44; O -1.11 -1.63 2.87", "trapped_electrons'_Kohn–Sham_level_eV": {"r²SCAN": -0.56, "HSE06": -1.11, "DD-PBE0": -1.8, "HISS": -1.6, "HSE06, relaxed": -1.2}, "formation_energy_eV": {"r²SCAN": 2.99, "HSE06": 2.75, "DD-PBE0": 2.78, "HISS": 3.2, "HSE06, relaxed": 2.77}}], "level_(+2/0)_from_the_conduction_edge_eV": {"r²SCAN": 0.23, "HSE06": -0.02, "DD-PBE0": -0.34, "HISS": -0.42, "HSE06, relaxed": -0.04}, "that_level_with_the_lower_forms_one_hop_away_eV": {"r²SCAN": 0.75, "HSE06": 0.61, "DD-PBE0": 0.29, "HISS": 0.39}, "stable_charge_at_the_conduction_edge,_before_any_hop": {"r²SCAN": "+2", "HSE06": "0", "DD-PBE0": "0", "HISS": "0", "HSE06, relaxed": "0"}, "those_methods_agree_on_it": false, "notes": ["In HSE06, DD-PBE0 and HISS, the other charge is the stable one after that hop."], "note_on_the_runs": "A run of rough relaxations has up to four, with the time of all and the steps of the longest.", "run_times": ["rough r²SCAN relaxations of a search, in our DFT code, 30 runs (167 to 168 atoms): 58 to 621 s each on 8 vCPUs (AMD EPYC, Intel Xeon).", "relaxations with a learned potential, and not DFT, 2 runs (167 atoms): 8 s each on one shared H100.", "r²SCAN relaxation and single point, in our DFT code, 4 runs (167 to 168 atoms): 246 to 287 s each on 8 vCPUs (AMD EPYC).", "single points in HSE06, DD-PBE0, HISS, with the search for lower states, in our DFT code, 3 runs (167 to 168 atoms): 40 to 51 s each on one H200.", "HSE06 relaxation and single point, in our DFT code, 3 runs (167 to 168 atoms): 23 to 28 s each on one H200.", "rough r²SCAN relaxations of a search, in our DFT code, 4 runs (167 atoms): 225 to 565 s each on 4 vCPUs (AMD EPYC, Intel Xeon).", "the molecule O₂ in each method, in our DFT code (2 atoms): 43 s on one H200.", "r²SCAN force constants by finite differences, in our DFT code (168 atoms): 265 s on 8 vCPUs (AMD EPYC).", "r²SCAN relaxation and single point, in our DFT code (168 atoms): 18 s on one H200.", "single points in r²SCAN, HSE06, DD-PBE0, HISS, with the search for lower states, in our DFT code (168 atoms): 125 s on one H100.", "single points in HSE06, with the search for lower states, in our DFT code (168 atoms): 44 s on one H200."]}